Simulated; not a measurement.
{"formula": "NaMnUSe4", "space_group": "Imma", "property": "magnetic ground state among collinear orders", "method": {"name": "r²SCAN+rVV10", "program": "dft", "known_error": "On compounds of Ce, Yb and the actinides in our tests, it told rightly whether a magnet has a net moment or is an antiferromagnet in 29 of 41, and gave moments to 30 of 43 that have no magnetic order. Its competing phases and elements may have used any of our builds. Put on one zero, their energies agreed within 0.13 meV per atom in nine of ten, but about one magnetic run in fifty ended in another state."}, "notes": ["The moments are spins alone, and a site's is that within a sphere whose radius is about 0.4 of its atom's shortest bond.", "A label such as Se1 counts that element's sites, in the structure's order.", "The values with spin–orbit coupling rest on a further run, with no atom moved and the spins started along c. All the others leave it out. A small change in an actinide's spin doesn't show that the coupling matters little.", "The polarisation is averaged over about 0.1 eV.", "A partly filled 5f shell has several states in r²SCAN, and a calculation can end in one that is up to 0.1 eV per atom above the lowest, with another gap and another ranking of the magnetic orders.", "The moments on uranium are the spins alone, without the orbital moment, which opposes the spin and is usually as large or larger. The real moments on uranium, and their order, may be quite different, or they may vanish.", "Without a U, r²SCAN+rVV10 can turn an insulating sulfide or selenide with moments into a metal, as r²SCAN did GaV₄S₈ in our tests, though most such metals had no gap in HSE06 either.", "r²SCAN+rVV10 can give a metal moments that are too large, or that the real one lacks, and can choose the wrong order."], "caution": "Some of these results are doubtful; see the notes after them.", "structure": {"cell": {"a": 7.852, "b": 8.818, "c": 10.366}, "sites": [["Na", "4e", 0, 0.25, 0.694], ["Mn", "4c", 0.25, 0.25, 0.25], ["U", "4a", 0, 0, 0], ["Se", "8h", 0, 0.0573, 0.2623], ["Se", "8i", 0.2238, 0.25, 0.9811]], "relaxed_in": "r²SCAN+rVV10", "starting_structure": "a calculated one from the Alexandria database"}, "values": {"magnetic_order": "ferromagnetic", "kind_of_order_is_decided_in_this_method": true, "net_moment_μB_per_formula_unit": 6.0, "magnetisation_T": 0.39, "site_moments_μB": {"Mn": 4.17, "U": 1.74, "Se1": -0.09, "Se2": -0.08}, "spin_polarisation_at_fermi_level_percent": 100, "whole_band_gap_of_the_insulating_spin_eV": 2.14, "with_spin_orbit": {"sizes_of_spin_moments_μB": {"Mn": 4.19, "U": 1.57}, "net_spin_moment_μB_per_formula_unit": 5.93}, "without_it_on_the_same_k_points": {"sizes_of_spin_moments_μB": {"Mn": 4.17, "U": 1.74}, "net_spin_moment_μB_per_formula_unit": 6.0}, "list_of_orders": [{"order": "parallel spins", "energy_meV_per_magnetic_atom": 0}, {"order": "spins opposed in none of the Mn–Mn pairs at 3.93 Å, 1/4 of the Mn–U pairs at 3.93 Å and half of the U–U pairs at 4.41 Å", "energy_meV_per_magnetic_atom": 23}, {"order": "spins opposed in none of the Mn–Mn pairs at 3.93 Å, half of the Mn–U pairs at 3.93 Å and none of the U–U pairs at 4.41 Å", "energy_meV_per_magnetic_atom": 23}, {"order": "spins opposed in all of the Mn–Mn pairs at 3.93 Å, half of the Mn–U pairs at 3.93 Å and none of the U–U pairs at 4.41 Å", "energy_meV_per_magnetic_atom": 34}, {"order": "Mn opposed to U (spins opposed in none of the Mn–Mn pairs at 3.93 Å, all of the Mn–U pairs at 3.93 Å and none of the U–U pairs at 4.41 Å)", "energy_meV_per_magnetic_atom": 49}]}, "ground_state": {"method": "r²SCAN+rVV10", "program": "dft", "energy_above_hull_meV_per_atom": 73}, "notes_on_the_results": {"notes": ["By their coarse meshes of k-points, the list's energies can be several meV off.", "This is the lowest state found from ten collinear starts. The list's distances and energies, per Mn or U atom, are from rougher runs with fewer k-points, on the structure relaxed from parallel spins. With the two compared states relaxed and with the full k-points, the best other state (spins opposed in all of the Mn–Mn pairs at 3.93 Å, half of Mn–U at 3.93 Å and all of U–U at 4.41 Å) lies 10.7 meV per Mn or U atom higher. The gap depends on the magnetic order: on the k-points of the final runs in r²SCAN+rVV10, an order with opposed spins at +10.7 meV per Mn or U atom has a gap of about 0.5 eV, where the given order has none. The list leaves out further states, from +34 up.", "The best other state, which lay at +44 meV per Mn or U atom in the rougher runs, has relaxed into a structure that differs from the ground state's by a strain of up to 4.9% and shifts of up to 0.16 Å. A start with parallel spins that is relaxed from there reaches no clearly lower form.", "It is a half-metal, with its gap in the minority spin. r²SCAN puts the filled 5f levels of uranium too high and the empty ones too low, which can close a gap, and then makes its magnetic order and spin polarisation unreliable."]}}